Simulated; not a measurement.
{"formula": "Ba2Ga5Sn3", "space_group": "P-4m2", "property": "relaxed structure and formation energy", "method": {"name": "r²SCAN", "program": "dft", "known_error": "On alloys and other crystals with few anions or none in our tests, it missed measured formation enthalpies by 0.05 eV per atom and volumes by 1.5% on average. Its competing phases and elements may have used any of our builds. Put on one zero, their energies agreed within 0.13 meV per atom in nine of ten, but about one magnetic run in fifty ended in another state."}, "notes": ["A learned potential took the relaxation's first steps, and DFT finished it. No distortion of lower symmetry was looked for, except any that an order of spins or orbitals brings, so the crystal may be unstable against one.", "The values with spin–orbit coupling rest on a further run, with no atom moved. All the others leave it out.", "The hull is built from a list of measured and predicted phases of these elements, in the same method. Most of those were relaxed by a learned potential and then loosely by DFT, which in a few left the potential's cell as it was.", "The states at the Fermi level are averaged over about 0.1 eV.", "A label such as Ga1 counts that element's sites, in the structure's order.", "The formation energy is relative to bcc Ba, α-Ga and grey Sn.", "r²SCAN puts grey tin, the reference for Sn, about 0.1 eV per atom too far below white tin, the metal (against the real difference in Mehl et al., arXiv:2010.07168). So a metal's formation energy can be about 0.1 eV too high for each Sn atom, as our fit to measured intermetallics also finds, with a wide scatter. That changes its energy above the hull only where elemental Sn is a competing phase."], "values": {"formation_energy_eV_per_atom": -0.397, "energy_above_hull_meV_per_atom": 77, "cohesive_energy_eV_per_atom": 3.2, "band_gap_eV": 0.0, "states_at_fermi_level_per_eV_per_atom": 0.3, "unenhanced_sommerfeld_coefficient_mJ_per_K2_per_mol_of_atoms": 0.7, "density_g_per_cm3": 6.15, "volume_Å3_per_atom": 26.46, "magnetic_order": "none", "formation_energy_with_spin_orbit_eV_per_atom": -0.397, "band_gap_with_spin_orbit_eV": 0.0, "states_at_fermi_level_with_spin_orbit_per_eV_per_atom": 0.29, "dimensions_of_bonding": 3, "is_polar": false, "nearest_neighbours_Å": {"Ga–Ga": 2.73, "Ga–Sn": 2.75, "Sn–Sn": 2.89, "Ba–Ga": 3.52}, "neighbours": {"Ba": "11 Ga (4 at 3.52, 1 at 3.59 and 6 at 3.78 Å) and 6 Sn (2 at 3.78 and 4 at 3.79 Å) [1 more Sn at 4.30 Å]", "Ga1 and Ga2": "4 Ga at 2.73 Å and 4 Ba at 3.52 Å", "Ga3": "4 Sn at 2.89 Å and 4 Ba at 3.78 Å [4 more Sn at 3.53 Å]", "Ga4": "4 Ga at 2.73 Å, 1 Sn at 2.75 Å and 5 Ba (1 at 3.59 and 4 at 3.78 Å)", "Sn1": "4 Sn at 2.89 Å, 4 Ga at 3.53 Å and 4 Ba at 3.78 Å", "Sn2": "3 Ga (1 at 2.75 and 2 at 2.89 Å), 2 Sn at 2.89 Å and 4 Ba at 3.79 Å [1 more Ba at 4.30 Å]"}, "lowest_mixture_of_other_formulas": [{"formula": "BaGa4", "space_group": "I4/mmm", "share_of_atoms": 0.625, "formation_energy_eV_per_atom": -0.509, "structure_is_from": "the Materials Project"}, {"formula": "BaSn2", "space_group": "P-3m1", "share_of_atoms": 0.225, "formation_energy_eV_per_atom": -0.696, "structure_is_from": "the Materials Project"}, {"formula": "Sn", "share_of_atoms": 0.15}], "energy_above_that_mixture_meV_per_atom": 77}, "structure": {"cell": {"a": 4.986, "c": 10.643}, "sites": [["Ba", "2g", 0, 0.5, 0.2331], ["Ga", "1a", 0, 0, 0], ["Ga", "1b", 0.5, 0.5, 0], ["Ga", "1c", 0.5, 0.5, 0.5], ["Ga", "2g", 0, 0.5, 0.8954], ["Sn", "1d", 0, 0, 0.5], ["Sn", "2g", 0, 0.5, 0.6374]], "relaxed_in": "r²SCAN", "before_relaxation": {"source": "a calculated one from the Alexandria database", "space_group": "P-4m2", "cell": {"a": 5.039, "c": 10.753}, "sites": [["Ba", "2g", 0, 0.5, 0.2349], ["Ga", "1a", 0, 0, 0], ["Ga", "1b", 0.5, 0.5, 0], ["Ga", "1c", 0.5, 0.5, 0.5], ["Ga", "2g", 0, 0.5, 0.8978], ["Sn", "1d", 0, 0, 0.5], ["Sn", "2g", 0, 0.5, 0.6393]]}}, "notes_on_the_results": {"notes": ["Another structure of this formula, one from Alexandria in space group C2/c, lies 53 meV per atom below the crystal. That structure has a formation energy of −0.450 eV per atom and 26.2 Å³ per atom, and is listed with 20 atoms in its primitive cell. On its own mesh of k-points, that structure's gap is zero in r²SCAN.", "No moments survive from a start with parallel spins."]}, "run_times": {"relaxation_and_ground_state": ["The learned potential PET-MAD, first guess at the structure, which DFT may not use (10 atoms): 11 s on 4 vCPUs (Intel Xeon).", "r²SCAN single point, 4 runs (10 atoms): from 21 s (128 k-points, light settings) to 35 s (384 k-points) on 4 vCPUs (Intel Xeon), summing to 2.0 min.", "r²SCAN relaxation (10 atoms, 144 k-points, 6 steps): 13 s on 16 vCPUs (AMD EPYC).", "r²SCAN single point with band energies (10 atoms, 192 k-points, bands at 101 k-points): 9 s on 16 vCPUs (AMD EPYC).", "r²SCAN single point with density of states (10 atoms, 64 k-points, 512-point k-mesh for the density of states): 44 s on 4 vCPUs (Intel Xeon).", "r²SCAN+SOC single point with density of states (10 atoms, 64 k-points, 512-point k-mesh for the density of states): 31 s on 16 vCPUs (AMD EPYC).", "Together these used 26 vCPU-minutes."]}}